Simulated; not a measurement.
{"formula": "Ca4Al6O12(SO4)", "space_group": "I-4", "property": "surface energy and band edges", "of": {"face": "(1 0 0)", "terminations": ["half a plane of O, with 2 O at 0.12 Å and Ca at 0.51 Å beneath it as cut", "half a plane of O, with O at 0.16 Å beneath it as cut"]}, "method": {"name": "r²SCAN on a slab", "program": "dft"}, "notes": ["The cut leaves half of one plane on each side, and a face that ends in a whole plane can have very different values.", "The cut breaks 7.0 Ca–O (2.29 to 2.64 Å) and 4.7 Al–O (1.73 to 1.75 Å) bonds per nm², for the two new faces together.", "The slab's two sides differ, so its energy and stress are their means, and any pair of numbers is in the order of the terminations.", "The slab is bare and stoichiometric. A learned potential (PET-OMat) chose its cut.", "The remaining notes are on the crystal's structure and ground state.", "The gap in r²SCAN is typically 20 to 30% too narrow, by our tests."], "caution": "Some of these results are doubtful; see the notes after them.", "structure": {"cell": {"a": 9.232, "c": 9.31}, "sites": [["Ca", "8g", 0.2032, 0.2689, 0.0317], ["Al", "2a", 0, 0, 0], ["Al", "2b", 0, 0, 0.5], ["Al", "8g", 0.0131, 0.2489, 0.7458], ["S", "2c", 0, 0.5, 0.25], ["O", "8g", 0.0156, 0.3697, 0.1585], ["O", "8g", 0.0283, 0.841, 0.9057], ["O", "8g", 0.0701, 0.1474, 0.5978], ["O", "8g", 0.1477, 0.663, 0.7008]], "relaxed_in": "r²SCAN", "starting_structure": "a calculated one from the Alexandria database", "slab": {"atoms": 135, "thickness_A": 23.1, "surface_cell": {"a": 9.23, "b": 9.31, "gamma": 90.0}}}, "values": {"mean_surface_energy_J_per_m2": null, "ionisation_energy_eV": null, "electron_affinity_eV": null}, "ground_state": {"method": "r²SCAN", "program": "dft", "energy_above_hull_meV_per_atom": 18, "magnetic_order": "none"}, "notes_on_the_results": {"notes": ["As cut, the slab has an electric field inside, from a polar cut or from charge that passes between its sides, and it wasn't relaxed. Another termination of this face needn't have one. Such a field tilts a slab's levels, and makes its energy depend on its thickness. So its figures are unreliable, and none is given as a value.", "The remaining notes are on the crystal's structure and ground state.", "Another structure of this formula, one from the Materials Project in space group Aem2, lies 8 meV per atom below the crystal."], "on_the_method": {"known_error": "None applies, since it gives no value."}}, "run_times": {"this_property": ["The learned potential PET-OMat, first guess at the structure, which DFT may not use (27 atoms): 14 s on 4 vCPUs (AMD EPYC).", "The learned potential PET-OMat, screening and relaxations of candidate slabs, 7 runs: from 2.6 min (at most 128 atoms, 1 face) to 14 min (at most 128 atoms, 12 faces) on 16 vCPUs, summing to 44 min.", "r²SCAN single point, 31 runs: from 11 s (27 atoms, 42 k-points) to 16 min (135 atoms, 35 k-points, cell with vacuum) on 16 vCPUs, summing to 1.9 h.", "r²SCAN single point, 5 runs (27 atoms): from 23 s (54 k-points) to 39 s (42 k-points) on 4 vCPUs (AMD EPYC), summing to 2.6 min.", "r²SCAN relaxation in a fixed cell, 2 runs (4 k-points, cell with vacuum): 74 s (81 atoms, 8 steps) and 3.1 min (135 atoms, 11 steps) on 16 vCPUs (AMD EPYC).", "r²SCAN single point with band energies (135 atoms, 6 k-points, bands at 17 k-points, cell with vacuum): 4.5 min on 16 vCPUs (AMD EPYC).", "r²SCAN single point with band energies, 2 runs (27 atoms, bands at 1 k-point): 10 s (16 k-points) and 13 s (3×3×3 k-mesh) on 4 vCPUs (AMD EPYC).", "HSE06 single point (27 atoms, 16 k-points): 14 s on 16 vCPUs (AMD EPYC).", "Together these used 45 vCPU-hours.", "These runs were for 9 cuts of its faces together."]}}